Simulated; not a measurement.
{"step": "CH3CH(CH3)NC(CH3)N* → CH3C(CH3)NC(CH3)N* + H*", "covered_by": "Al*, 12 in the cell, or 12.8 a nm²", "face": "NiAl(110)", "about": "Part of a network of reactions for the thermal atomic layer deposition of NiAl on itself. The slab was cut from the crystal at rev-vdW-DF2's lattice (a = 2.881 Å), and is 6.2 Å thick, with its lowest 50% of atoms held and Al and Ni outermost. In rev-vdW-DF2 it had the lowest surface energy of 8 endings of 5 low-index faces that aren't polar, each in its smallest cell, at chemical potentials midway between those of the film's equilibria with its two neighbouring solids. In rev-vdW-DF2's tests of this slab with Cl, CO and an adatom, a finer k-mesh than the energies' moved an energy of adsorption by up to 0.02 eV (1.2%), a wider cell (where the site was the same) by 0.01 eV (1.1%), and more held layers by 0.04 eV (2.9%), where the percentages are of those energies' mean size.", "method": "Plane-wave PAW DFT in our DFT code. rev-vdW-DF2 made the structures and vibrations, from starts that learned potentials proposed, and r²SCAN+rVV10, optB88-vdW and RPBE are single points on those structures. optB88-vdW is close kin to rev-vdW-DF2, so their agreement shows little. RPBE has no dispersion, so it binds large fragments too weakly, to the slab and to each other. A star marks what is adsorbed. Energies are electronic, with no zero-point energy unless they say so. PET-MAD ran with D3 dispersion. The slab is Al32Ni32, with its lowest 32 atoms held, in a cell of 0.94 nm² by 27.5 Å, with a dipole correction. Its k-mesh is 2×2 shifted for structures and 3×3 for energies, which are extrapolated from a Gaussian smearing of 0.2 eV. Each energy had a search for lower electronic states. rev-vdW-DF2's also tested for a magnet, and the other methods have spin only where it found one. In a bond or a structure the slab's atoms are marked (s) and the layer's (l), and z is from the slab's highest atom under the layer alone. Atoms count as bonded within 1.22 times the sum of their covalent radii plus 0.1 Å, and hollows of different stacking aren't told apart. Wavenumbers are with the slab held still, so by the reduced mass the stretch of a bond to one of its atoms is too low, by up to about half where that atom is much the lighter. The layer is held still too, so the stretch of a heavy atom's bond to one of its light atoms can be several times too low. The layer serves as the surface. Its atoms stay near their places in the lowest arrangement found in which all touch the slab, and none of the slab's moves by over about 1.8 Å. Each energy is taken against that layer alone. Whatever the equation names is added to the whole layer. Whether such a layer would form, or last at a process's temperature, isn't tested here. Each reactant and product is at its lowest found, in a cell of its own with the whole layer.", "the_layer_alone_in_rev-vdW-DF2": {"copies_by_their_bonds": {"Al to 2 Al and 2 Ni": 8, "Al to 2 Al": 4}, "contacts_of_bonding_length_between_copies": {"Al–Al": 24}}, "search": "The learned potential PET-MAD began 18 scans and 40 guesses with the bonds half made, and refined the lowest. DFT tried 2 of its lowest paths, and a lower one may exist. Moves between sites are taken to be faster than the step.", "known_errors": ["Against 15 barriers of small molecules on Ru, Rh, Ir and NiAl, derived from measurements (three are those of functionals that match molecular beams, one of them RPBE), the mean absolute error was 0.41 eV (46% of the mean size) in rev-vdW-DF2, 0.50 (55%) in r²SCAN+rVV10, 0.35 (39%) in optB88-vdW and 0.16 (18%) in RPBE. On average rev-vdW-DF2 put the 7 from the gas 0.56 eV (77%) too low, the 5 splittings on the surface 0.29 eV (31%) too low and the 3 recombinations 0.28 eV (22%) too high. In rev-vdW-DF2, 29 differences between them of over 0.2 eV (0.87 on average) were 58% off, and 86% had the right sign. So rev-vdW-DF2 missed our pass mark (0.2 eV and 25%, with differences under 50% off and 85% right in sign). RPBE met it. Trends between faces are barely tested. No measured case had a halogen, a precursor or a large ligand, or was on Mo or a silicide.", "That check is of clean faces. Among spectators only two values were checked, water's binding among O on Ru and CO's barrier to burning among O on Rh (with 0.44 of a layer, against the measured 0.5), and the mean absolute error was 0.18 eV (20% of the mean size) in rev-vdW-DF2, 0.33 (37%) in r²SCAN+rVV10, 0.18 (21%) in optB88-vdW and 0.27 (30%) in RPBE. These are too few for a pass.", "A lower arrangement may exist. A fragment that is no step's reactant has seldom had such a start.", "Of 161 random states and tops on covered faces, a search twice as long from another seed found one lower by over 0.1 eV for 29 (18%), by 1.12 eV at most, and only a higher one for 25. It found one for 1 of the 2 that had none.", "In 14 random cases with no spin in the narrower cells, VASP's r²SCAN+rVV10 gave the saddles' heights over their two ends within 0.008 eV of this program's on average (1.0% of their mean size), and 0.04 eV at worst."], "outcome": "The top is a saddle that was converged on DFT's forces, with a negative curvature along its mode. DFT relaxations from its two sides gave the structures before and after it. Those could stop at 0.05 eV/Å, so either may be a shelf and no true minimum.", "top_above_the_reactants_eV": {"covered": {"rev-vdW-DF2": 1.52, "r²SCAN+rVV10": 1.64, "optB88-vdW": 1.54, "RPBE": 1.67, "range": "0.15 eV, 9% of their mean size (0.12 eV without RPBE)"}, "clean": {"rev-vdW-DF2": 1.01, "r²SCAN+rVV10": 0.98, "optB88-vdW": 1.11, "RPBE": 1.31}}, "top_above_the_products_eV": {"covered": {"rev-vdW-DF2": 0.43, "r²SCAN+rVV10": 0.54, "optB88-vdW": 0.48, "RPBE": 0.27, "range": "0.27 eV, 63% of their mean size (0.11 eV without RPBE)"}, "clean": {"rev-vdW-DF2": 0.37, "r²SCAN+rVV10": 0.47, "optB88-vdW": 0.35, "RPBE": 0.5}}, "reaction_energy_eV": {"covered": {"rev-vdW-DF2": 1.09, "r²SCAN+rVV10": 1.1, "optB88-vdW": 1.06, "RPBE": 1.4, "range": "0.34 eV, 29% of their mean size (0.04 eV without RPBE)", "signs": "agree"}, "clean": {"rev-vdW-DF2": 0.64, "r²SCAN+rVV10": 0.52, "optB88-vdW": 0.76, "RPBE": 0.81}}, "rise_of_the_top_from_the_clean_face_eV": {"rev-vdW-DF2": -0.32, "r²SCAN+rVV10": -0.08, "optB88-vdW": -0.47, "RPBE": -0.81, "range": "0.73 eV, 174% of their mean size (0.39 eV without RPBE)", "signs": "agree"}, "rates": {"about": "By transition-state theory, at kT/h over the highest in free energy of the top and the two sides, with no tunnelling, diffusion or count of equivalent paths. Where two fragments meet, a constant is per site, and is to be multiplied by both coverages. The adsorbate's atoms vibrate harmonically on a rigid slab, with imaginary modes and those under 50 cm⁻¹ raised to that, which understates the entropy of what is loosely bound. They leave out the layer's own vibrations and the entropy of its arrangements.", "°C": [200, 300, 400], "forward": {"rev-vdW-DF2_zero_point_change_to_the_top_eV": -0.19, "rev-vdW-DF2_prefactor_over_the_top_at_300_°C_per_s": "2.1e+12", "log10_rate_constant_per_s": {"rev-vdW-DF2": [-1.9, 0.6, 2.4], "r²SCAN+rVV10": [-3.2, -0.4, 1.5], "optB88-vdW": [-2.1, 0.5, 2.3], "RPBE": [-3.4, -0.6, 1.4], "range": [1.5, 1.2, 1.0], "range_without_RPBE": [1.3, 1.0, 0.9]}}, "backward": {"rev-vdW-DF2_zero_point_change_to_the_top_eV": -0.03, "rev-vdW-DF2_prefactor_over_the_top_at_300_°C_per_s": "2.1e+13", "log10_rate_constant_per_s": {"rev-vdW-DF2": [9.0, 9.8, 10.4], "r²SCAN+rVV10": [7.8, 8.8, 9.6], "optB88-vdW": [8.5, 9.4, 10.0], "RPBE": [10.8, 11.3, 11.6], "range": [3.0, 2.5, 2.0], "range_without_RPBE": [1.2, 1.0, 0.8]}}}, "in_rev-vdW-DF2": {"apart": {"CH3CH(CH3)NC(CH3)N*": "C to 1 Al; N to 3 Al; N to 1 Al", "CH3C(CH3)NC(CH3)N*": "C to 1 Al (×2); N to 1 Al; N to 3 Al", "H*": "H to 2 Al"}, "along_the_path": {"before": {"eV_against_the_top_on_the_structures_mesh": -1.29, "parting_C8–H9_Å": 1.11, "bonded": "N to 2 Al; N to 1 Al"}, "top": {"eV_against_the_top_on_the_structures_mesh": 0.0, "parting_C8–H9_Å": 1.8, "bonded": "N to 2 Al; N to 1 Al; H to 1 Al"}, "after": {"eV_against_the_top_on_the_structures_mesh": -0.24, "parting_C8–H9_Å": 3.11, "bonded": "N to 2 Al; N to 1 Al; H to 1 Al"}}, "at_the_top": {"bonds_to_the_slab_Å": {"N6–Al(l)": [1.93, 1.93], "N7–Al(l)": [2.04], "H9–Al(l)": [1.7]}, "own_bonds_Å": {"C1–C5": 1.5, "C5–N6": 1.29, "C5–N7": 1.43, "N7–C8": 1.34, "C8–C10": 1.5, "C8–C14": 1.51}, "bader_charge_e": -1.9, "bader_charges_e": {"C1": 0.01, "C5": 0.97, "N6": -1.74, "N7": -1.36, "C8": 0.54, "C10": 0.02, "C14": 0.04}, "work_function_eV": {"the_layer_alone": 4.4, "with_it": 3.16}, "wavenumbers_cm-1": "518i 78 89 111 121 147 175 195 204 252 264 279 286 401 418 508 557 625 675 690 800 873 916 973 985 1007 1024 1055 1188 1244 1325 1339 1348 1359 1404 1410 1414 1418 1424 1440 1478 1521 2899 2907 2911 2956 2986 3000 3033 3042 3049", "structure_Å": "C1 0.00 0.00 5.20; H2 0.12 0.40 6.21; H3 -0.96 0.38 4.79; H4 -0.07 -1.10 5.22; C5 1.10 0.45 4.28; N6 1.40 -0.15 3.17; N7 1.72 1.70 4.55; C8 2.65 1.81 5.51; H9 4.20 1.29 4.76; C10 3.12 3.20 5.83; H11 3.32 3.78 4.91; H12 2.33 3.73 6.40; H13 4.04 3.17 6.43; C14 2.79 0.76 6.57; H15 3.77 0.84 7.06; H16 2.02 0.90 7.35; H17 2.68 -0.26 6.17; Al(l) 2.60 0.59 1.86; Al(l) 0.61 -1.48 2.01; Al(l) 1.42 2.97 2.98; Al(l) 4.92 0.94 3.26"}}, "doubts": ["Some of these results are doubtful; see the notes after them."], "notes_on_the_results": {"doubts": ["CH3CH(CH3)NC(CH3)N* moves an atom of the slab or the layer by 1.01 Å, so it doesn't simply lie on the face as that was cut.", "The top moves an atom of the slab or the layer by 0.76 Å, so it doesn't simply lie on the face as that was cut."]}, "run_times": ["a search for a fragment's layers with the learned potential PET-MAD (84 atoms): 852 s on 16 vCPUs (AMD EPYC).", "anneals by molecular dynamics, and relaxations with a learned potential, and not DFT (76 atoms): 113 s on one shared H100.", "relaxations with a learned potential, and not DFT (76 atoms): 1 s on one shared H100.", "rev-vdW-DF2 relaxation of a slab in our DFT code, 5 runs (76 atoms): 21 to 65 s each on 16 vCPUs (AMD EPYC).", "rev-vdW-DF2 single point on a slab in our DFT code, with a search for lower electronic states, 4 runs (76 to 93 atoms): 25 to 753 s each on 16 vCPUs (AMD EPYC, Intel Xeon).", "a search for a fragment's poses with the learned potential PET-MAD (93 atoms): 805 s on 16 vCPUs (AMD EPYC).", "a search for a step's saddles with the learned potential PET-MAD (93 atoms): 1,707 s on 16 vCPUs (AMD EPYC).", "rev-vdW-DF2 search for a saddle and its ends in our DFT code, with the learned potential PET-MAD choosing the steps (93 atoms): 1,086 s on 16 vCPUs (Intel Xeon).", "r²SCAN+rVV10 single point on a slab in our DFT code, with a search for lower electronic states, 2 runs (76 to 93 atoms): 127 to 130 s each on 16 vCPUs (AMD EPYC, Intel Xeon).", "optB88-vdW single point on a slab in our DFT code, with a search for lower electronic states, 2 runs (76 to 93 atoms): 31 to 49 s each on 16 vCPUs (AMD EPYC).", "RPBE single point on a slab in our DFT code, with a search for lower electronic states, 2 runs (76 to 93 atoms): 27 to 70 s each on 16 vCPUs (AMD EPYC, Intel Xeon).", "rev-vdW-DF2 force constants of an adsorbate by finite differences in our DFT code, 3 runs (93 atoms): 491 to 714 s each on 16 vCPUs (AMD EPYC, Intel Xeon)."]}